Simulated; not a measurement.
{"formula": "LiNiPt2", "space_group": "Cmmm", "property": "magnetocrystalline anisotropy and orbital moments", "method": {"name": "r²SCAN with spin–orbit coupling, in the projected form, by second variation, summed by tetrahedra", "program": "dft", "known_error": "On 20 ferromagnetic metals in our tests, given their measured structures and orders, it had the measured easy direction for 16 and the anisotropy constant within a factor of two for 10, but another order can reverse its sign. r²SCAN has no unique form for spins that can tilt. On 60 random magnets with small cells, in the DFT code but with smearing, older PAW data and coarser k-meshes, the spin–orbit part in its multicollinear form, which we trust less, differed from the projected form's by a median of 21%, and had the other sign for 6. In the projected form, second variation came within 10% of self-consistent runs for 56 of the 58 of those that had both."}, "notes": ["With so heavy an element, second variation can be a third off a self-consistent result.", "The anisotropy is for 0 K, and includes the dipolar energy. We haven't tested the orbital moments against measurements.", "The remaining notes are on the crystal's structure and ground state.", "r²SCAN can give a metal moments that are too large, or that the real one lacks, and can choose the wrong order."], "structure": {"cell": {"a": 5.46, "b": 7.023, "c": 2.706}, "sites": [["Li", "2a", 0, 0, 0], ["Ni", "2b", 0.5, 0, 0], ["Pt", "4f", 0.25, 0.25, 0.5]], "relaxed_in": "r²SCAN", "starting_structure": "a calculated one from the Alexandria database"}, "values": {"anisotropy_constant_MJ_per_m3": 1.84, "anisotropy_energy_meV_per_magnetic_atom": 0.59, "easy_axis": "c", "hard_axis": "b", "direction_is_clear_of_the_k_point_error": true, "orbital_moments_μB": {"spins along c": {"Ni": 0.011}, "spins along a": {"Ni": 0.03}}}, "ground_state": {"method": "r²SCAN", "program": "dft", "energy_above_hull_meV_per_atom": 22, "magnetic_order": "antiferromagnetic"}, "notes_on_the_results": {"notes": ["In the calculated order, spins are opposed in all of the Ni–Ni pairs at 2.71 Å. The real crystal's pattern can be another.", "Spin–orbit coupling is added to the collinear state by second variation. In r²SCAN the spin moments within atomic spheres are Ni ±0.80 μB.", "The easiest direction is c. Spins along a cost 0.59 meV per magnetic atom more, and along b, the hardest, 0.66. The barrier between the first two is K = 1.84 MJ/m³, to within about 0.16 from the k-points and how they are summed.", "In meV per magnetic atom, the energy along a less that along c is made of +0.61 from spin–orbit coupling in second variation with smearing, −0.01 from removing the smearing and +0.00 from the dipolar fields between the atoms (without a sample's shape). Half the change in each element's spin–orbit energy is Li +0.00, Ni −0.51, Pt +1.02. That splits what two elements cause together equally between them, and would add up to the first part if second order were exact.", "Orbital moments are means over a site's atoms, projected on orthogonalised (Löwdin) atomic orbitals, in second variation, and positive where parallel to the atom's spin.", "The dipolar part is summed over the spin density of the run without spin–orbit coupling. It leaves out each atom's field on itself, taking an atom to be all the points that lie nearest to it.", "In its projected form, r²SCAN sees the spin density only along the direction that is being tested, so a tilt of the spins away from that direction has no exchange field.", "The finest k-mesh has 4,000 points. The directions' energies are summed on it by tetrahedra, which have no smearing but converge more slowly with the k-mesh. The density, the spin and orbital moments and the elements' shares have a Gaussian smearing of 0.1 eV. The PAW data and the cutoff, of 627 eV, are the defaults of the DFT code."]}, "run_times": {"this_property": ["r²SCAN single point (8 atoms, 500 k-points, spin-polarised): 59 s on 4 vCPUs (Intel Xeon).", "NumPy and SciPy, dipolar sum over the spin density: 7 s on 4 vCPUs (Intel Xeon).", "r²SCAN single point with force-theorem magnetic anisotropy, continued from the converged state (8 atoms, 500 k-points, 4,000-point k-mesh for the non-self-consistent bands, spin-polarised): 10 min on 4 vCPUs (Intel Xeon).", "Together these used 45 vCPU-minutes."]}}